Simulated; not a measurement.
{"material": "amorphous Si₅₀B₄₅Ti₅ oxide", "nominal_atomic_percent": {"B": 16.22, "O": 63.96, "Si": 18.02, "Ti": 1.8}, "how_its_cells_were_made": "The learned potential PET-MAD-S 1.6 cooled 6 melts of about 99 atoms (starting temperature 4200 to 4500 K) at 120 K/ps, with its pressure corrected to DFT's, to 45% of their starting temperature, and then to 300 K in a few ps. VASP, in r²SCAN+rVV10 without spin, then relaxed each glass's atoms and volume at 0 K. Springs kept the hot anions from pairing. So fast a quench leaves more disorder than a real glass has, and the composition may really crystallise or unmix.", "cell": "Number 1 of 6. One cell's values scatter about the glass's.", "atoms_in_the_cell": {"B": 16, "O": 64, "Si": 18, "Ti": 2}, "structure": {"method": "A learned potential's quench, last relaxed in r²SCAN+rVV10 by our DFT code.", "cubic_cell_side_angstrom": 11.308, "positions_angstrom": {"B": [[8.27, 0.9, 1.11], [10.44, 9.45, 6.61], [0.83, 8.42, 4.94], [0.6, 2.77, 8.37], [7.91, 9.67, 6.43], [5.45, 8.56, 9.73], [10.6, 2.68, 6.3], [2.44, 5.55, 11.14], [6.52, 1.88, 2.81], [8.02, 7.82, 0.89], [5.58, 6.2, 8.55], [4.72, 0.46, 3.85], [3.14, 9.91, 2.79], [0.42, 6.97, 9.42], [11.12, 2.17, 3.86], [6.67, 8.88, 2.39]], "O": [[8.76, 6.26, 6.33], [5.61, 4.86, 11.18], [5.02, 0.75, 8.37], [0.64, 10.9, 9.91], [11.24, 5.88, 7.1], [6.23, 8.18, 3.48], [1.9, 6.15, 2.61], [5.51, 0.96, 2.85], [4.94, 0.86, 5.15], [7.46, 4.59, 1.62], [9.23, 9.65, 6.03], [4.35, 9.23, 9.25], [7.16, 10.81, 6.48], [9.06, 7.73, 0.01], [10.9, 1.95, 5.2], [5.66, 7.25, 9.44], [0.55, 7.92, 1.31], [4.34, 10.01, 6.7], [4.84, 2.7, 10.0], [4.78, 5.11, 8.75], [3.62, 8.65, 2.59], [11.03, 2.2, 7.51], [11.16, 1.09, 3.07], [7.67, 11.25, 0.34], [7.29, 8.49, 6.73], [6.46, 6.15, 7.51], [0.13, 8.66, 6.09], [2.89, 0.9, 10.07], [9.59, 1.17, 0.9], [10.59, 5.62, 2.05], [10.7, 10.01, 7.83], [9.85, 3.83, 6.26], [3.77, 10.85, 3.55], [6.8, 5.63, 4.07], [1.39, 3.82, 7.97], [6.34, 9.24, 10.52], [2.48, 5.59, 6.41], [2.07, 9.75, 8.03], [5.9, 9.79, 1.7], [4.83, 6.09, 2.54], [0.3, 8.8, 3.75], [7.63, 1.65, 2.06], [7.98, 8.72, 1.91], [1.92, 10.17, 2.24], [1.13, 5.51, 0.22], [10.68, 5.72, 4.61], [3.2, 6.66, 0.19], [6.93, 6.98, 0.81], [6.44, 3.06, 3.5], [8.9, 4.13, 3.62], [1.55, 6.35, 8.91], [0.91, 1.12, 0.64], [0.04, 3.43, 3.36], [10.8, 10.3, 1.61], [5.17, 0.26, 11.05], [8.17, 5.4, 10.48], [2.08, 7.85, 5.04], [0.74, 2.26, 9.62], [3.58, 7.67, 7.28], [3.02, 4.45, 10.6], [10.62, 6.24, 9.78], [4.52, 6.78, 5.02], [0.4, 8.32, 9.57], [8.53, 7.36, 8.72]], "Si": [[0.66, 6.31, 1.55], [10.97, 0.61, 1.53], [10.1, 5.42, 6.09], [7.78, 7.06, 7.32], [6.25, 10.49, 0.25], [9.1, 6.68, 10.07], [7.36, 4.37, 3.21], [4.56, 4.27, 10.12], [5.62, 6.71, 3.83], [3.55, 9.17, 7.84], [4.47, 1.13, 9.86], [3.16, 6.97, 5.88], [0.65, 9.73, 8.82], [0.56, 9.27, 2.22], [1.39, 5.38, 7.6], [10.38, 4.72, 3.37], [7.02, 5.43, 0.33], [1.32, 0.98, 10.39]], "Ti": [[3.39, 6.98, 1.97], [5.44, 0.09, 6.71]]}}, "density": {"method": "The volume that VASP's r²SCAN+rVV10 gave after the learned potential's quench.", "known_error": "It was 4% from the measured density (root mean square) in 45 oxide glasses and dense films.", "g_per_cm3": 2.06}, "thermal_conductivity": {"method": "Calculated by the harmonic theory of Allen and Feldman, in r²SCAN+rVV10 without spin, by our plane-wave PAW DFT code. That relaxed the cell's atoms again at its volume, to 0.003 eV/Å, and found its force constants by perturbation theory, at 500 eV and Γ. They were interpolated to 4×4×4 wavevectors, with the long-ranged forces of the Born charges. A mode's diffusivity sums its couplings to the others by the heat flux, and we gave that sum's delta function a Gaussian's standard deviation of 1.7 meV, which is four spacings of the lower half of the modes. The modes have Bose–Einstein statistics, and the structure is frozen at every temperature. Anharmonicity, the long free paths of sound waves, any electrons' heat and a film's interfaces are left out.", "known_error": "It usually reads low, and it failed its check on films. For about 55 bulk oxide glasses at room temperature, it gave a median 0.8 of the measured value, and 0.65 to 1.1 for eight in ten. About a quarter of those were measured as diffusivities, which we multiplied by our own heat capacities. For 19 oxide and nitride films the median was 0.8 too, but that range was 0.5 to 1.6, and it predicted the changes between one laboratory's films no better than assuming none. In–Zn and In–Ga–Zn oxides read 0.45 to 0.75, and no oxide of Hf or Zr could be checked. Other temperatures are nearly unchecked, and the cold values can be much lower still, as Si₃N₄'s was at 100 K.", "at_300_k_w_per_m_k": 0.719, "along_x_y_and_z_at_300_k_w_per_m_k": [0.725, 0.721, 0.712], "by_temperature_w_per_m_k": {"100 K": 0.373, "150 K": 0.503, "200 K": 0.596, "250 K": 0.665, "300 K": 0.719, "400 K": 0.798, "500 K": 0.852, "600 K": 0.89}}, "dielectric_response": {"method": "Perturbation theory in r²SCAN+rVV10 by our DFT code, on a shifted 2×2×2 mesh, with the ions' part from the harmonic modes at Γ. One soft mode can dominate that part in a cell.", "known_error": "These weren't themselves checked against measurements. In 356 oxide cells both constants were a median 2% above those of a method in VASP, whose static constant erred by about 25% against measured oxides. That one was 1.6 to 1.8 times too high for five of nine films with much La or Zr, and only 0.4 to 0.6 of the four highest measured constants, those of Nb₂O₅, SrTa₂O₆, LaLuO₃ and a bismuth borate.", "electronic_dielectric_constant": 2.19, "static_dielectric_constant": 3.76, "mean_born_charges_e": {"B": 2.3, "O": -1.61, "Si": 3.3, "Ti": 3.44}}, "run_times": ["r²SCAN+rVV10 relaxation, perturbation theory with a field and Allen–Feldman sums in our DFT code (100 atoms): 458 s on 16 vCPUs (AMD EPYC)."]}